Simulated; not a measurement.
{"formula": "Mg6PdZn5", "space_group": "P2/m", "property": "orbital make-up of the electronic states", "method": {"name": "r²SCAN, with Löwdin's projections of the states", "program": "our DFT code", "known_error": "In our tests on 61 crystals, our DFT code and VASP agreed within 0.05 eV on a centre and 1 point on a share nine times in ten, but another choice of orbitals often changes a share by 10 to 60% of itself, and typically moves a centre by 0.1 eV, or by 0.3 for an early metal's d and 0.7 for a metal's p."}, "notes": ["Our DFT code projects the states on free atoms' orbitals, made orthogonal by Löwdin's method, and our own script averages over energy, so counts and shares are approximate.", "A shell's centre is the mean energy of the middle 80% of its filled states, over all its element's atoms, and its marks are the means around their 10% and 90% points. Its count includes its share of the bonds, so a formally empty shell has one too.", "In our tests against measurement (in arXiv:1505.05245 and arXiv:2007.11150), r²SCAN put the d states of Zn and Cd 1.6 to 3.2 eV too high.", "Energies are from the Fermi level, and states are counted down to −12 eV, or −17 for Zn 3d. A shell may have gaps between its marks, so its centre is a mean and needn't be a level. Weight in a distant band can pull a mark far out, and the centre too.", "Densities of states are of both spins, and are converged to about 5%, except beside narrow peaks and in dips. Those at the Fermi level are averaged over about 0.1 eV, so beside a steep edge they take in its tail."], "caution": "Some of these results are doubtful; see the notes after them.", "values": {"filled_shells": {"Pd 4d": {"electrons_per_atom": 9.7, "centre_eV": -3.38, "lower_mark_eV": -4.2, "upper_mark_eV": -2.3}, "Zn 3d": {"electrons_per_atom": 10.0, "centre_eV": -7.72, "lower_mark_eV": -7.9, "upper_mark_eV": -7.5}}, "states_at_the_fermi_level_per_eV_per_atom": 0.28, "mean_states_per_eV_per_atom_in_ranges_from_the_fermi_level": {"−1.5 to 0 eV": 0.3, "−0.3 to 0 eV": 0.27, "0 to 0.3 eV": 0.27, "0 to 1.5 eV": 0.3}, "shares_at_the_fermi_level_percent": {"Pd 4d": 3, "Zn 3d": 1, "the rest": 96}, "states_at_the_fermi_level_per_eV_per_atom_of_its_element": {"Pd 4d": 0.11, "Zn 3d": 0.004}}, "structure": {"cell": {"a": 4.665, "b": 6.307, "c": 7.329, "beta": 109.16}, "sites": [["Mg", "2i", 0, 0.2458, 0], ["Mg", "4o", 0.3757, 0.2459, 0.6728], ["Pd", "1d", 0.5, 0, 0], ["Zn", "1e", 0.5, 0.5, 0], ["Zn", "2m", 0.1153, 0, 0.3334], ["Zn", "2n", 0.1236, 0.5, 0.3417]], "relaxed_in": "r²SCAN", "starting_structure": "a calculated one from the Alexandria database"}, "ground_state": {"method": "r²SCAN", "program": "our DFT code", "energy_above_hull_meV_per_atom": 52, "magnetic_order": "none"}, "notes_on_the_results": {"notes": ["Within 1.5 eV of the Fermi level the density of states, per eV and atom and averaged over about 0.1 eV, is highest (0.34) at the lower end of that range. Within 1.5 eV of the Fermi level it is lowest (0.26) at +0.75 eV.", "The rest of the states lies in shells that aren't named, such as most elements' outer s, or in no orbital, as between the atoms. At the Fermi level it is so large that the named shells are a poor description. Most metals' empty p shells aren't projected on, so their neighbours' counts and shares take in part of that weight."]}, "run_times": {"this_property": ["Our DFT code, r²SCAN single point with density of states (12 atoms, 240 k-points, 1,650-point k-mesh for the density of states): 39 s on 16 vCPUs (AMD EPYC)."]}}